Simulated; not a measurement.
{"formula": "GdNiSb", "space_group": "F-43m", "property": "magnetocrystalline anisotropy and orbital moments", "method": {"name": "r²SCAN with spin–orbit coupling, in the projected form, by second variation, and then self-consistently", "program": "dft", "known_error": "On insulators of Gd and Eu in our tests, the results that passed our checks missed the measured anisotropy by up to 0.4 meV for each such atom. r²SCAN has no unique form for spins that can tilt. On 60 random magnets with small cells, in the DFT code but with older PAW data and coarser k-meshes, the spin–orbit part in its multicollinear form, which we trust less, differed from the projected form's by a median of 21%, and had the other sign for 6."}, "notes": ["In the calculated order, spins are opposed in half of the Gd–Gd pairs at 4.51 Å and in all at 6.37 Å. The real crystal's pattern can be another.", "A half-filled f shell has next to no orbital moment, so its own anisotropy is small. In our tests on gadolinium and on compounds of it and of europium, the results that passed our checks missed the measured anisotropy by up to 0.4 meV for each such atom in insulators, in r²SCAN, and by up to 1.8 in metals, in PBEsol.", "The anisotropy is for 0 K, and includes the dipolar energy. We haven't tested the orbital moments against measurements.", "The remaining notes are on the crystal's structure and ground state.", "r²SCAN can choose the wrong magnetic order, or give one to a crystal that really has none."], "caution": "The crystal's structure or ground state is in some doubt; see the notes after the results.", "structure": {"cell": {"a": 6.374}, "sites": [["Gd", "4a", 0, 0, 0], ["Ni", "4c", 0.25, 0.25, 0.25], ["Sb", "4b", 0.5, 0.5, 0.5]], "relaxed_in": "r²SCAN", "starting_structure": "a calculated one from the Materials Project"}, "values": {"anisotropy_constant_MJ_per_m3": -0.64, "anisotropy_energy_meV_per_magnetic_atom": -0.26, "easy_plane_at_right_angles_to": "[1 −1 1]", "direction_is_clear_of_the_known_error": false, "orbital_moments_μB": {"spins along [1 −1 1]": {"Gd": 0.005, "Ni": 0.007}, "spins along [110]": {"Gd": 0.004, "Ni": 0.003}}}, "ground_state": {"method": "r²SCAN", "program": "dft", "energy_above_hull_meV_per_atom": 0, "magnetic_order": "antiferromagnetic"}, "notes_on_the_results": {"notes": ["Spin–orbit coupling is added to the collinear state by second variation, and then self-consistently. In r²SCAN the spin moments within atomic spheres are Gd ±7.03, Ni ±0.05 μB. Without spin–orbit coupling, and on a rough k-mesh, the gap is about 0.5 eV. With the coupling, the narrowest in the self-consistent runs is 0.42 eV.", "The spins come out lying in the plane at right angles to [1 −1 1]. Along [1 −1 1] they cost 0.257 meV per magnetic atom more, so K = −0.64 MJ/m³. K is less than semilocal functionals can miss by for half-filled f shells, so which direction is easier isn't settled. The order has less symmetry than the crystal, and this is for the domain whose spins are reversed by the shortest step along [101] and kept by that along [011].", "In meV per magnetic atom, the energy along [110] less that along [1 −1 1] is made of −0.027 from spin–orbit coupling in second variation, −0.002 from making it self-consistent and −0.228 from the dipolar fields between the atoms (without a sample's shape). Half the change in each element's spin–orbit energy is Gd −0.020, Ni +0.000, Sb −0.008. That splits what two elements cause together equally between them, and would add up to the first part if second order were exact.", "Orbital moments are means over a site's atoms, projected on orthogonalised (Löwdin) atomic orbitals, in second variation, and positive where parallel to the atom's spin.", "The dipolar part is summed over the spin density of the run without spin–orbit coupling. It leaves out each atom's field on itself, taking an atom to be all the points that lie nearest to it. With touching spheres as the atoms, it would be −0.227 meV per magnetic atom, in place of −0.228.", "In its projected form, r²SCAN sees the spin density only along the direction that is being tested, so a tilt of the spins away from that direction has no exchange field.", "The finest k-mesh has 864 points, with a smearing of 0.05 eV. The directions are compared by their free energies at that smearing. The PAW data and the cutoff, of 528 eV, are the defaults of the DFT code.", "The remaining notes are on the crystal's structure and ground state.", "Learned potentials relaxed some other structures of this formula and put them higher, and DFT didn't calculate them, so one may still be lower.", "Without spin–orbit coupling, a narrow gap in r²SCAN of a compound of Sb, Te, Hg or Tl can be too wide as well as too narrow."]}, "run_times": {"this_property": ["r²SCAN single point (6 atoms, 108 k-points, spin-polarised): 15 s on 8 vCPUs (Intel Xeon).", "NumPy and SciPy, dipolar sum over the spin density: 4 s on 8 vCPUs (Intel Xeon).", "r²SCAN single point with force-theorem magnetic anisotropy, continued from the converged state (6 atoms, 108 k-points, 864-point k-mesh for the non-self-consistent bands, spin-polarised): 1.8 min on 8 vCPUs (Intel Xeon).", "r²SCAN+SOC single point, 2 runs (6 atoms, 864 k-points, non-collinear): 5.5 to 17 min each on 8 vCPUs (Intel Xeon).", "Together these used 3.3 vCPU-hours."]}}